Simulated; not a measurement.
{"formula": "V6O13", "space_group": "C2/m", "property": "relaxed structure and formation energy", "method": {"name": "r²SCAN+U (U = 1 eV on V)", "program": "dft", "known_error": "On oxides and halides with a U in our tests, it missed measured formation enthalpies by 0.03 eV per atom and volumes by 1% on average. Its competing phases and elements may have used any of our builds. Put on one zero, their energies agreed within 0.13 meV per atom in nine of ten, but about one magnetic run in fifty ended in another state."}, "notes": ["A learned potential took the relaxation's first steps, and DFT finished it. No distortion of lower symmetry was looked for, except any that an order of spins or orbitals brings, so the crystal may be unstable against one.", "The hull is built from a list of measured and predicted phases of these elements, in the same method. Most of those were relaxed by a learned potential and then loosely by DFT, which in a few left the potential's cell as it was.", "The energies of the metals with a U, and of O₂, F₂ and Cl₂, each have a shift that is fitted to measured formation enthalpies.", "The states at the Fermi level are averaged over about 0.1 eV.", "A label such as V1 counts that element's sites, in the structure's order.", "The formation energy is relative to V's fitted energy and O₂'s fitted energy.", "r²SCAN+U can choose the wrong magnetic order, or give one to a crystal that really has none.", "A U can give moments to a compound with one d electron that really has none, as it does the metal SrVO₃, and VO₂, whose ions really pair."], "caution": "Some of these results are doubtful; see the notes after them.", "values": {"formation_energy_eV_per_atom": -2.405, "energy_above_hull_meV_per_atom": 0, "band_gap_eV": 0.0, "states_at_fermi_level_per_eV_per_atom": 0.1, "unenhanced_sommerfeld_coefficient_mJ_per_K2_per_mol_of_atoms": 0.24, "density_g_per_cm3": 3.92, "volume_Å3_per_atom": 11.44, "magnetic_order": "ferromagnetic", "kind_of_order_is_decided_in_this_method": false, "net_moment_μB_per_formula_unit": 4.0, "dimensions_of_bonding": 3, "is_polar": false, "nearest_neighbours_Å": {"V–O": 1.64}, "neighbours": {"V1": "6 O at 1.64 to 2.31 Å [VO₆ octahedron, uneven bonds, angles 74 to 105°]", "V2": "6 O at 1.75 to 2.06 Å [VO₆ octahedron, uneven bonds, angles 78 to 102°]", "V3": "6 O (1 at 1.65, 4 at 1.92 to 1.97 and 1 at 2.26 Å) [VO₆ octahedron, uneven bonds, angles 77 to 104°]", "O1": "2 V at 1.75 Å (180° apart)", "O2": "3 V (1 at 1.73, 1 at 1.94 and 1 at 2.31 Å, the nearest two 152° apart)", "O3 and O4": "2 V (1 at 1.64 to 1.65 and 1 at 1.96 to 1.98 Å) (176 to 179° apart)", "O5": "4 V (2 at 1.92, 1 at 2.07 and 1 at 2.26 Å)", "O6 and O7": "3 V at 1.87 to 2.06 Å"}, "shortest_distances_of_other_pairs_Å": {"V–V": 3.02}, "lowest_mixture_of_other_formulas": [{"formula": "V3O7", "space_group": "C2/c", "share_of_atoms": 0.526, "formation_energy_eV_per_atom": -2.347, "structure_is_from": "the Materials Project"}, {"formula": "VO2", "space_group": "P2_1/c", "share_of_atoms": 0.474, "formation_energy_eV_per_atom": -2.465, "structure_is_from": "our own calculations"}], "energy_above_that_mixture_meV_per_atom": -2}, "measured": ["Measured at an unlisted temperature: a = 11.922 Å, b = 3.680 Å, c = 10.138 Å and β = 100.87° (Dernier, Materials Research Bulletin 9, 955, 1974; COD 1542187). The relaxed volume is 0.4% smaller. In the measured cell, the relaxed fractional coordinates put every atom within 0.06 Å of its measured place.", "Measured on V6O13 (phase not stated): band gap 0.12 eV (100 K, insulating phase, approximate, angle-integrated photoemission gap, soft X-ray photoemission).", "Measured: density 3.91 g/cm³.", "Measured: density 3.92 g/cm³.", "Measured: density 3.9 g/cm³ (monoclinic).", "Measured: formation enthalpy -4420 kJ/mol, or -2.41 eV/atom (298 K).", "Measured: formation enthalpy -1062 kcal/mol (298 K).", "Measured: volume 11.49 Å³/atom (diffraction)."], "structure": {"cell": {"a": 11.914, "b": 3.663, "c": 10.146, "beta": 100.83}, "sites": [["V", "4i", 0.0868, 0, 0.6385], ["V", "4i", 0.1474, 0, 0.0019], ["V", "4i", 0.2125, 0, 0.364], ["O", "2a", 0, 0, 0], ["O", "4i", 0.0607, 0, 0.4069], ["O", "4i", 0.1135, 0, 0.8033], ["O", "4i", 0.1772, 0, 0.1988], ["O", "4i", 0.2483, 0, 0.591], ["O", "4i", 0.3196, 0, 0.9991], ["O", "4i", 0.3806, 0, 0.3852]], "relaxed_in": "r²SCAN+U (U = 1 eV on V)", "before_relaxation": {"source": "a calculated one from the Alexandria database", "space_group": "P2_1/c", "cell": {"a": 10.263, "b": 3.759, "c": 12.158, "beta": 100.8}, "sites": [["V", "4e", 0.0037, 0.037, 0.1485], ["V", "4e", 0.3639, 0.5076, 0.4136], ["V", "4e", 0.3666, 0.0081, 0.2148], ["O", "2a", 0, 0, 0], ["O", "4e", 0.0005, 0.5149, 0.184], ["O", "4e", 0.1979, 0.5137, 0.3884], ["O", "4e", 0.199, 0.0169, 0.1756], ["O", "4e", 0.3846, 0.0075, 0.3811], ["O", "4e", 0.4102, 0.0014, 0.0606], ["O", "4e", 0.4112, 0.5081, 0.2541]]}}, "notes_on_the_results": {"notes": ["The crystal's relaxation began in space group P2_1/c with 38 atoms in the primitive cell, and ended within 0.03 Å of the higher symmetry of space group C2/m.", "Through its 6 O, V1 shares edges with 4 V, and corners with 4 V (V–O–V 150 to 179°). Through its 6 O, V2 shares edges with 2 V, and corners with 5 V (V–O–V 156 to 180°). Through its 6 O, V3 shares edges with 5 V, and corners with 4 V (V–O–V 144 to 176°).", "Another structure of this formula, one from the Materials Project in space group Cm, lies 1 meV per atom below the crystal, which counts as a tie, and has nearly the same volume.", "The relaxed crystal is itself among the listed phases, one from the Materials Project, and the Materials Project or the COD lists a sample in its space group.", "The magnetic order is undecided, since the lowest states are too close to rank with confidence.", "Occupations of the d shells' natural orbitals, out of 1 for each spin, with U = 1 eV on V: V2, majority 0.67, 0.65, 0.33, 0.28, 0.22 and minority 0.30, 0.26, 0.18, 0.14, 0.13; V1, majority 0.41, 0.36, 0.34 × 3 and minority 0.34, 0.33, 0.27, 0.26, 0.21; V3, majority 0.88, 0.34, 0.31 × 2, 0.28 and minority 0.30, 0.26, 0.22, 0.21, 0.10.", "The electrons with a U may settle in several states, and this is the lowest that a search found in this cell.", "The crystal comes out as a metal with its U, which suits insulators: a U favours moments, and an order of charges or orbitals that would open a gap can be missed."]}, "run_times": {"relaxation_and_ground_state": ["The learned potential PET-OMat, first guess at the structure, which DFT may not use (38 atoms): 9 s on 4 vCPUs (Intel Xeon).", "r²SCAN+U single point, 42 runs: from 10 s (38 atoms, 16 k-points, spin-polarised, light settings) to 3.6 min (76 atoms, 36 k-points, spin-polarised, light settings) on 16 vCPUs (AMD EPYC), summing to 36 min.", "r²SCAN+U search for the lowest filling of the orbitals, 2 runs (38 atoms, 6 k-points, spin-polarised, light settings): 33 to 35 s each on 4 vCPUs (AMD EPYC).", "r²SCAN+U relaxation, 15 runs: from 30 s (38 atoms, 100 k-points, 4 steps) to 7.2 min (76 atoms, 54 k-points, spin-polarised, 9 steps) on 16 vCPUs (AMD EPYC), summing to 36 min.", "r²SCAN+U single point, 16 runs (spin-polarised, light settings): from 79 s to 6.5 min (both of those: 38 atoms, 72 k-points) on 16 vCPUs (AMD EPYC), summing to 39 min.", "r²SCAN+U single point with band energies, 2 runs (19 atoms, 432 k-points, spin-polarised): 27 s (bands at 37 k-points) and 47 s (bands at 283 k-points) on 16 vCPUs (AMD EPYC).", "Together these used 30 vCPU-hours."]}}